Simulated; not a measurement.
{"formula": "YPSe", "space_group": "P2_1/m", "property": "band gap", "method": {"name": "HSE06, without phonons or spin–orbit coupling", "program": "dft", "known_error": "In our tests HSE06 closed several narrow gaps, of up to 0.3 eV, and an optical one of 0.75 eV. A zero can also be false where the real crystal has a lower symmetry."}, "notes": ["The calculation keeps the crystal's symmetry, so it could miss a gap that needs orbitals or charges to order, or atoms to pair."], "caution": "The crystal's structure or ground state is in some doubt; see the notes after the results.", "structure": {"cell": {"a": 3.895, "b": 3.772, "c": 8.714, "beta": 91.55}, "sites": [["Y", "2e", 0.2325, 0.25, 0.2696], ["P", "2e", 0.6826, 0.25, 0.0072], ["Se", "2e", 0.2572, 0.25, 0.6262]], "relaxed_in": "r²SCAN", "starting_structure": "a calculated one from the Alexandria database"}, "values": {"band_gap_eV": 0.0}, "ground_state": {"method": "r²SCAN", "program": "dft", "energy_above_hull_meV_per_atom": 29, "band_gap_eV": 0.0, "magnetic_order": "none"}, "notes_on_the_results": {"notes": ["The valence and conduction bands overlap, by at least 0.34 eV.", "The remaining notes are on the crystal's structure and ground state.", "The crystal lies 29 meV per atom above another structure of this formula, one built by analogy with a form of YPS, in space group Pnma."]}, "run_times": {"this_property": ["HSE06 single point with band energies (6 atoms, 147 k-points, bands at 5 k-points): 15 s on 16 vCPUs (AMD EPYC)."]}}